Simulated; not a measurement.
{"reaction": "BMe2(NHMe) → BHMe2 + HN=CH2", "what": "β-Hydride elimination from NHMe in dimethyl(methylamino)borane, in the gas", "ligands": {"Me": "methyl", "NHMe": "methylamido"}, "about": "Each species is calculated as one uncharged molecule in vacuum, in its lowest form found, whatever its form in a real solid, liquid or vapour. Molecules are chosen to fill series, and some have never been made.", "series": ["β-Hydride elimination from NHMe in MMe2(NHMe), in the gas", "β-Hydride elimination from X in BMe2X, in the gas", "β-Hydride elimination from NHMe in B(NHMe)Z2, in the gas"], "method": {"program": "The DFT code, in Gaussian basis sets, with all electrons and scalar relativity (X2C).", "structures": "Shapes, conformers and spins were searched with the learned potential OrbMol-v2. The lowest few of each spin were then relaxed in PBE0-D3(BJ), which also gave the harmonic vibrations. That used x2c-TZVPPall on C and H, and the energies' basis on other atoms.", "energies": "Single points on those structures, each with a search for lower electronic states, in x2c-TZVPPall (quadruple zeta from K on) with added diffuse functions, and with no counterpoise correction. Open shells are unrestricted, and so is a singlet where that lowers it. Each species has the spin that is lowest in ωB97M-V, which is the main method. ωB97M(2) is a double hybrid.", "CCSD(T)": "On restricted Hartree–Fock orbitals, in x2c-TZVPPall, plus MP2's change on going to x2c-QZVPPall with added diffuse functions. Hf to Hg instead have cc-pwCVTZ-PP and cc-pwCVQZ-PP, with core potentials. The valence is correlated, with any shells just under it, and the rest is frozen. It isn't extrapolated to a complete basis.", "thermal_terms": "An ideal gas at 1 bar, of rigid rotors with PBE0-D3(BJ)'s unscaled harmonic vibrations. The entropy of modes under about 100 cm⁻¹ is damped by Grimme's formula. Only one conformer counts, so entropies and free energies of floppy molecules are rough. All the methods share these terms, and the spin–orbit shift.", "charges_and_bond_orders": "Intrinsic charges and spin populations come from the DFT code's own form of intrinsic atomic orbitals, and bond orders are Wiberg–Mayer indices in similar orbitals.", "spin_orbit_coupling": "Only degenerate radicals' first-order lowering is counted, from their PBE0 orbitals, or for a free atom from the DFT code's built-in PBE atom."}, "check_against_measurements": "This kind of step is unchecked, as the check had no such case. On 16 measured enthalpies of reductive elimination (of H2, CH4, SiH4 or a halogen, mostly from groups 13 and 14), ωB97M-V is off by a mean of 11 kJ/mol (3.7%), and passes the marks that were set beforehand.", "check_of_the_search": "Of 139 random reactions that were searched again, with 2.5 times the effort and other random starts, 0 of 263 species and 2 of 32 saddles came out over 4 kJ/mol lower. The largest fall in a barrier was 41 kJ/mol (13%). The reaction enthalpies moved by a mean of 0.1 kJ/mol (0.04%). That leaves out 1 whose repeat hadn't ended.", "products_less_reactants": {"enthalpy_at_298_K_kJ_per_mol": {"ωB97M-V": 245.2, "PBE0-D3(BJ)": 258.7, "r²SCAN-D4": 251.0, "ωB97M(2)": 246.7, "CCSD(T)": 241.2}, "agreement": "The 5 values agree on its sign. They span 17 kJ/mol, or 7% of ωB97M-V's.", "its_parts_kJ_per_mol": {"ωB97M-V electronic energy": 264.4, "spin–orbit shift": 0.0, "PBE0-D3(BJ) zero-point energy": -22.9, "heating to 298 K": 3.8}, "PBE0-D3(BJ)_entropy_at_298_K_J_per_mol_K": 169, "ωB97M-V_Gibbs_energy_at_1_bar_kJ_per_mol": {"298 K": 195, "500 K": 160, "700 K": 126}, "D3(BJ)_dispersion's_part_of_PBE0's_value_kJ_per_mol": 8.0}, "barrier": {"path": "One step, in the reactant's spin, in which a hydrogen moves from the ligand's β carbon to the centre, through a four-membered ring. No other mechanism was searched, and one may be faster.", "search": "It's the lowest found in 16 tries with the learned potential OrbMol-v2, refined in PBE0-D3(BJ). It was followed downhill to both sides in PBE0-D3(BJ) too.", "check_against_measurements": "This reaction counts as unchecked, as the check had too few cases like it. A check on 9 measured activation energies (of β-hydride elimination from alkyls of B, Al and Ga, and of the decay of SiH4, Si2H6 and GeH4) missed its marks, as only 5 gave a saddle in PBE0. With ωB97M-V added for such saddles, 9 of the same cases give one, and ωB97M-V is off by a mean of 10 kJ/mol (6.3%), and most on Si2H6, whose saddle lies under its products. Its changes between like molecules are 83% off, and too few are clear for a verdict.", "from_the_separate_reactants_to_the_saddle_without_tunnelling": {"enthalpy_at_298_K_kJ_per_mol": {"ωB97M-V": 255.6, "PBE0-D3(BJ)": 256.0, "r²SCAN-D4": 248.0, "ωB97M(2)": 256.7, "CCSD(T)": 254.1}, "agreement": "The 5 values agree on its sign. They span 9 kJ/mol, or 3% of ωB97M-V's.", "its_parts_kJ_per_mol": {"ωB97M-V electronic energy": 268.2, "spin–orbit shift": 0.0, "PBE0-D3(BJ) zero-point energy": -10.4, "heating to 298 K": -2.2}, "PBE0-D3(BJ)_entropy_at_298_K_J_per_mol_K": -12, "ωB97M-V_Gibbs_energy_at_1_bar_kJ_per_mol": {"298 K": 259, "500 K": 260, "700 K": 262}, "D3(BJ)_dispersion's_part_of_PBE0's_value_kJ_per_mol": -2.0}, "saddle_in_PBE0-D3(BJ)": {"imaginary_wavenumber_cm⁻¹": 330, "breaking": [{"bond": "C–H", "length_Å": 2.103, "order": 0.05}, {"bond": "B–N", "length_Å": 1.777, "order": 0.54}], "forming": [{"bond": "B–H", "length_Å": 1.244, "order": 0.85}], "moving_hydrogen's_intrinsic_charge_e": -0.02, "centre's_intrinsic_charge_e": 0.08, "atoms_Å": "B 0.000 0.000 0.000; C 0.305 0.001 1.558; H 0.073 -0.978 1.990; H 1.359 0.212 1.759; H -0.285 0.733 2.120; C 0.898 -0.855 -1.017; H 1.964 -0.634 -0.904; H 0.632 -0.726 -2.070; H 0.756 -1.915 -0.789; C -0.945 1.849 -0.605; N 0.325 1.641 -0.600; H -1.526 2.057 -1.505; H -1.464 1.908 0.346; H -1.196 -0.212 -0.269; H 0.724 1.621 -1.533"}}, "rates": {"method": "Transition-state theory for this one path, with no tunnelling or recrossing. It's capped where the step or its reverse would outrun the collisions of hard spheres 5 Å across. It's the forward rate alone, in the high-pressure limit, so a small molecule at a reactor's pressure can be far slower, and a surface far faster. The rates aren't checked against measurements, and an error of 10 kJ/mol changes one 8-fold at 300 °C. The methods share their entropies, whose error can be tenfold too, and isn't in the spread.", "200 °C": {"log10_of_the_rate_per_s": {"ωB97M-V": -15.7, "PBE0-D3(BJ)": -15.8, "r²SCAN-D4": -14.9, "ωB97M(2)": -15.9, "CCSD(T)": -15.6}, "spread_across_methods_in_powers_of_ten": 1.0, "in_ωB97M-V": {"set_by": "the saddle", "ΔH_kJ_per_mol": 255, "log10_of_the_prefactor_of_exp(−ΔH/RT)_per_s": 12.4}}, "300 °C": {"log10_of_the_rate_per_s": {"ωB97M-V": -10.7, "PBE0-D3(BJ)": -10.7, "r²SCAN-D4": -10.0, "ωB97M(2)": -10.8, "CCSD(T)": -10.6}, "spread_across_methods_in_powers_of_ten": 0.8, "in_ωB97M-V": {"set_by": "the saddle", "ΔH_kJ_per_mol": 254, "log10_of_the_prefactor_of_exp(−ΔH/RT)_per_s": 12.5}}, "400 °C": {"log10_of_the_rate_per_s": {"ωB97M-V": -7.1, "PBE0-D3(BJ)": -7.2, "r²SCAN-D4": -6.5, "ωB97M(2)": -7.2, "CCSD(T)": -7.0}, "spread_across_methods_in_powers_of_ten": 0.7, "in_ωB97M-V": {"set_by": "the saddle", "ΔH_kJ_per_mol": 254, "log10_of_the_prefactor_of_exp(−ΔH/RT)_per_s": 12.6}}}, "species": [{"species": "BMe2(NHMe)", "name": "dimethyl(methylamino)borane", "formula": "C3H10BN", "spin": "singlet", "starts_relaxed": {"by the learned potential": 24, "by DFT, until clearly higher": 1}, "in_PBE0-D3(BJ)": {"bonds_to_the_centre": [{"ligand": "Me", "count": 2, "distances_Å": {"B–C": 1.582}, "bond_order": 0.99, "relaxed_force_constant_N_per_m": 358, "ligand's_intrinsic_charge_e": -0.16}, {"ligand": "NHMe", "count": 1, "distances_Å": {"B–N": 1.399}, "bond_order": 1.36, "relaxed_force_constant_N_per_m": 633, "ligand's_intrinsic_charge_e": -0.03}], "angles_degrees": {"C–B–C": [121], "C–B–N": [119, 120]}, "centre's_charge_e": {"intrinsic": 0.34, "Bader": 2.06}, "dipole_moment_D": 1.31, "highest_filled_level_eV": -7.33, "orbital_gap_eV": 7.12, "zero_point_energy_kJ_per_mol": 349.6, "entropy_at_298_K_J_per_mol_K": 348, "strongest_harmonic_infrared_bands_[cm⁻¹,km/mol]": [[633, 56], [1335, 72], [1368, 101], [1564, 146], [3028, 88]], "atoms_Å": "B 0.000 0.000 0.000; C -0.116 -0.098 1.575; H -0.922 -0.774 1.880; H 0.804 -0.460 2.036; H -0.346 0.873 2.025; C 1.334 -0.401 -0.740; H 2.171 0.201 -0.370; H 1.300 -0.293 -1.827; H 1.597 -1.439 -0.515; C -2.386 0.860 -0.306; N -1.084 0.445 -0.765; H -3.181 0.233 -0.722; H -2.601 1.898 -0.578; H -2.435 0.783 0.778; H -0.970 0.493 -1.764"}}, {"species": "BHMe2", "name": "dimethylborane", "formula": "C2H7B", "spin": "singlet", "starts_relaxed": {"by the learned potential": 16, "by DFT, until clearly higher": 1}, "in_PBE0-D3(BJ)": {"bonds_to_the_centre": [{"ligand": "H", "count": 1, "distances_Å": {"B–H": 1.204}, "bond_order": 0.96, "relaxed_force_constant_N_per_m": 354, "ligand's_intrinsic_charge_e": 0.0}, {"ligand": "Me", "count": 2, "distances_Å": {"B–C": 1.557}, "bond_order": 1.06, "relaxed_force_constant_N_per_m": 380, "ligand's_intrinsic_charge_e": -0.13}], "angles_degrees": {"C–B–C": [123], "C–B–H": [118]}, "centre's_charge_e": {"intrinsic": 0.25, "Bader": 1.98}, "dipole_moment_D": 0.44, "highest_filled_level_eV": -8.64, "orbital_gap_eV": 8.03, "zero_point_energy_kJ_per_mol": 221.5, "entropy_at_298_K_J_per_mol_K": 289, "strongest_harmonic_infrared_bands_[cm⁻¹,km/mol]": [[982, 35], [1219, 42], [1331, 179], [2558, 161], [3132, 37]], "atoms_Å": "B 0.000 0.000 0.000; H 0.677 -0.490 -0.867; C 0.039 -0.641 1.418; H 0.971 -0.278 1.878; H 0.131 -1.729 1.409; H -0.776 -0.343 2.082; C -0.872 1.241 -0.353; H -1.757 0.836 -0.868; H -1.240 1.805 0.506; H -0.407 1.918 -1.073"}}, {"species": "HN=CH2", "name": "methanimine", "formula": "CH3N", "smiles": "C=N", "spin": "singlet"}], "run_times": ["search over shapes, conformers and spins, with the learned potential OrbMol-v2, 3 runs (5 to 15 atoms): 16 to 35 s each on 4 vCPUs (AMD EPYC).", "PBE0-D3(BJ) relaxations and vibrations, in the DFT code, 3 runs (5 to 15 atoms): 12 to 81 s each on 4 vCPUs (AMD EPYC).", "single points in four functionals, with PBE0's charges and bond orders, in the DFT code, 4 runs (5 to 15 atoms): 21 to 89 s each on 4 vCPUs (AMD EPYC).", "CCSD(T) in a triple-zeta basis, and MP2 in a quadruple-zeta one, in the DFT code, 2 runs (15 atoms): 35 to 44 s each on 16 vCPUs (AMD EPYC).", "CCSD(T) in a triple-zeta basis, and MP2 in a quadruple-zeta one, in the DFT code (10 atoms): 8 s on 8 vCPUs (AMD EPYC).", "CCSD(T) in a triple-zeta basis, and MP2 in a quadruple-zeta one, in the DFT code (5 atoms): 10 s on 4 vCPUs (AMD EPYC).", "search for the saddle point, with the learned potential OrbMol-v2 (15 atoms): 182 s on 4 vCPUs (AMD EPYC).", "PBE0-D3(BJ) saddle search and vibrations, in the DFT code (15 atoms): 216 s on 4 vCPUs (AMD EPYC)."]}